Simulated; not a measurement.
{"formula": "PbMoO4", "space_group": "I4_1/a", "property": "band gap under pressure", "method": {"name": "r²SCAN, from cells of slightly less and more volume with the shape and atoms relaxed, at 0 K", "program": "dft", "known_error": "In our tests of r²SCAN on nine mostly stiff crystals without moments, the gap's dE/d ln V was on average 1.0 eV from the measured one and its dE/dP 7 meV per GPa, though a soft crystal's error per GPa can be many times that."}, "notes": ["The slopes leave out spin–orbit coupling, which can change them.", "The remaining notes are on the crystal's structure and ground state.", "The gap in r²SCAN is typically 20 to 30% too narrow, by our tests.", "With spin–orbit coupling a gap in r²SCAN is usually too narrow, so it needn't be nearer the real one than the gap without."], "caution": "The crystal's structure or ground state is in some doubt; see the notes after the results.", "structure": {"origin_choice": 2, "cell": {"a": 5.455, "c": 12.065}, "sites": [["Pb", "4a", 0, 0.25, 0.125], ["Mo", "4b", 0, 0.25, 0.625], ["O", "16f", 0.1385, 0.0166, 0.7063]], "relaxed_in": "r²SCAN", "starting_structure": "a measured one from the Crystallography Open Database"}, "values": {"gap_slope_with_pressure_meV_per_GPa": -73.5, "gap_slope_with_log_volume_eV": 5.52, "least_direct_gap_slope_with_log_volume_eV": 4.85, "hydrostatic_bulk_modulus_GPa": 75.0}, "measured": ["The measured bulk modulus is 67 ± 4 GPa, at room temperature, by x-ray diffraction under pressure, on a powder (Errandonea et al., arXiv:1010.2028, 2010).", "A bulk modulus that is fitted to volumes under pressure depends on how fast the fit lets it rise with pressure, and can be off by several per cent. At room temperature it also tends to lie below its value at 0 K.", "Measured: bulk modulus 64 GPa (scheelite type, 298 K, K' fixed at 4).", "Measured: bulk modulus 72.4 GPa (wulfenite, single crystal, 298 K, adiabatic)."], "ground_state": {"method": "r²SCAN", "program": "dft", "energy_above_hull_meV_per_atom": 0, "band_gap_eV": 2.99, "band_gap_with_spin_orbit_eV": 2.86, "magnetic_order": "none"}, "notes_on_the_results": {"notes": ["With 2% less and more volume (steps of 0.02 in ln V), and the shape and atoms relaxed, the pressure changes by +1.57 and −1.43 GPa, which is a bulk modulus of 75.0 GPa. Each 1% of volume changes a by 0.27% and c by 0.45%.", "The r²SCAN gap changes by −114 meV when squeezed and by +107 meV when stretched, so dE/d ln V is 5.52 eV and dE/dP is −73.5 meV per GPa.", "The least direct gap changes by −100 meV when squeezed and by +94 meV when stretched, so its dE/d ln V is 4.85 eV and its dE/dP is −64.6 meV per GPa.", "The remaining notes are on the crystal's structure and ground state.", "Learned potentials relaxed some other structures of this formula and put them higher, and DFT didn't calculate them, so one may still be lower."]}, "run_times": {"this_property": ["r²SCAN relaxation in a fixed cell, 5 runs (12 atoms, 200 k-points): from 7 s (1 step) to 12 s (4 steps) on 16 vCPUs (AMD EPYC), summing to 47 s.", "r²SCAN single point with band energies, 3 runs (12 atoms, 75 k-points, bands at 29 k-points): 9 to 11 s each on 4 vCPUs (AMD EPYC), summing to 29 s.", "Together these used 14 vCPU-minutes."]}}